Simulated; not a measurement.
{"formula": "IrAl2", "space_group": "Pnma", "property": "Bader charges", "method": {"name": "r²SCAN, with Bader's analysis of the density", "program": "our DFT code", "known_error": "In our tests on over 100 crystals, our DFT code's and VASP's mean charges of an element differed by 0.01 e in the median, and by about 0.3 e at most, in perchlorates, where our DFT code's match a calculation with all the electrons."}, "notes": ["Sites are numbered by element in the order of the structure's list, and are given only where an element's atoms differ by 0.05 e or more.", "A Bader charge is not an oxidation state: in a salt it's usually smaller, and in an alloy it also counts how the atoms share the space.", "Our own script averages the atoms' charges, and gives any maximum of the density on a bond between two like atoms of a non-metal or metalloid to those atoms.", "Electrons between the atoms, as in an electride, count as an atom's unless the density has a maximum there.", "The values leave out spin–orbit coupling."], "values": {"mean_charges_e": {"Ir": -3.99, "Al": 2.0}, "charges_of_unlike_sites_e": {"Al1": 2.06, "Al2": 1.93}, "mean_basin_volumes_Å3": {"Ir": 32.5, "Al": 5.9}}, "structure": {"cell": {"a": 5.657, "b": 3.881, "c": 8.061}, "sites": [["Ir", "4c", 0.2487, 0.25, 0.1632], ["Al", "4c", 0.3477, 0.25, 0.4699], ["Al", "4c", 0.4398, 0.25, 0.8499]], "relaxed_in": "r²SCAN", "starting_structure": "a calculated one from the Open Quantum Materials Database"}, "ground_state": {"method": "r²SCAN", "program": "our DFT code", "energy_above_hull_meV_per_atom": 38, "magnetic_order": "none"}, "repeats": [{"of": "Bader's analysis", "report": ["The program critic2 divided VASP's r²SCAN density of our DFT code's structure among the atoms by Bader's method.", "Bader charges, in e, as each element's mean: Ir −3.93 and Al +1.96.", "Where an element's atoms differ, their charges by site are: Al1 +2.02 and Al2 +1.91."]}], "notes_on_the_results": {"notes": ["The remaining notes are on the crystal's structure and ground state.", "The crystal lies 38 meV per atom above another structure of this formula, one built by analogy with a form of IrGa₂, in space group Cmcm."]}, "run_times": {"this_property": ["Our DFT code, r²SCAN single point with Bader charges (12 atoms, 490 k-points): 49 s on 4 vCPUs (AMD EPYC)."]}}